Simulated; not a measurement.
{"formula": "Rh2Pt9Zn", "space_group": "P4/mmm", "property": "relaxed structure and formation energy", "method": {"name": "r²SCAN", "program": "dft", "known_error": "On alloys and other crystals with few anions or none in our tests, it missed measured formation enthalpies by 0.05 eV per atom and volumes by 1.5% on average. Its competing phases and elements may have used any of our builds. Put on one zero, their energies agreed within 0.13 meV per atom in nine of ten, but about one magnetic run in fifty ended in another state."}, "notes": ["A learned potential took the relaxation's first steps, and DFT finished it. No distortion of lower symmetry was looked for, except any that an order of spins or orbitals brings, so the crystal may be unstable against one.", "The values with spin–orbit coupling rest on a further run, with no atom moved and the spins started along c. All the others leave it out.", "The hull is built from a list of measured and predicted phases of these elements, in the same method. Most of those were relaxed by a learned potential and then loosely by DFT, which in a few left the potential's cell as it was.", "In our tests the cohesive energies of 22 transition metals missed by 0.4 eV per atom on average, and a compound carries its elements' errors in proportion.", "The states at the Fermi level are averaged over about 0.1 eV.", "A label such as Pt1 counts that element's sites, in the structure's order.", "The formation energy is relative to fcc Rh, fcc Pt and hcp Zn.", "Our list of phases has no other structure of this formula, so none was compared."], "caution": "Some of these results are doubtful; see the notes after them.", "values": {"formation_energy_eV_per_atom": -0.139, "energy_above_hull_meV_per_atom": 11, "cohesive_energy_eV_per_atom": 5.43, "band_gap_eV": 0.0, "states_at_fermi_level_per_eV_per_atom": 1.28, "unenhanced_sommerfeld_coefficient_mJ_per_K2_per_mol_of_atoms": 3.02, "density_g_per_cm3": 18.87, "volume_Å3_per_atom": 14.87, "magnetic_order": "antiferromagnetic", "kind_of_order_is_decided_in_this_method": false, "net_moment_μB_per_formula_unit": 0.0, "formation_energy_with_spin_orbit_eV_per_atom": -0.135, "band_gap_with_spin_orbit_eV": 0.0, "states_at_fermi_level_with_spin_orbit_per_eV_per_atom": 1.26, "dimensions_of_bonding": 3, "is_polar": false, "nearest_neighbours_Å": {"Rh–Pt": 2.73, "Pt–Pt": 2.75, "Pt–Zn": 2.75}, "neighbours": {"Rh": "12 Pt (4 at 2.73, 4 at 2.75 and 4 at 2.81 Å) [cuboctahedron]", "Pt1": "8 Pt at 2.75 Å and 4 Zn at 2.75 Å [cuboctahedron]", "Pt2": "4 Rh at 2.73 Å and 8 Pt (4 at 2.75 and 4 at 2.79 Å) [cuboctahedron]", "Pt3": "8 Pt (4 at 2.75 and 4 at 2.79 Å) and 4 Rh at 2.75 Å [cuboctahedron]", "Pt4": "8 Pt at 2.75 Å, 2 Zn at 2.75 Å and 2 Rh at 2.81 Å [cuboctahedron]", "Zn": "12 Pt at 2.75 Å [cuboctahedron]"}, "shortest_distances_of_other_pairs_Å": {"Rh–Rh": 3.83, "Zn–Zn": 3.89, "Rh–Zn": 3.97}, "lowest_mixture_of_other_formulas": [{"formula": "Pt7Zn", "space_group": "Fm-3m", "share_of_atoms": 0.667, "formation_energy_eV_per_atom": -0.21, "structure_is_by_analogy": true}, {"formula": "RhPt", "space_group": "I4_1/amd", "share_of_atoms": 0.333, "formation_energy_eV_per_atom": -0.029, "structure_is_from": "Alexandria"}], "energy_above_that_mixture_meV_per_atom": 11}, "structure": {"cell": {"a": 3.893, "c": 11.77}, "sites": [["Rh", "2g", 0, 0, 0.3373], ["Pt", "1c", 0.5, 0.5, 0], ["Pt", "2e", 0, 0.5, 0.5], ["Pt", "2h", 0.5, 0.5, 0.3298], ["Pt", "4i", 0, 0.5, 0.1648], ["Zn", "1a", 0, 0, 0]], "relaxed_in": "r²SCAN", "before_relaxation": {"source": "a calculated one from the Alexandria database", "space_group": "P4/mmm", "cell": {"a": 3.923, "c": 11.898}, "sites": [["Rh", "2g", 0, 0, 0.3373], ["Pt", "1c", 0.5, 0.5, 0], ["Pt", "2e", 0, 0.5, 0.5], ["Pt", "2h", 0.5, 0.5, 0.3297], ["Pt", "4i", 0, 0.5, 0.165], ["Zn", "1a", 0, 0, 0]]}}, "notes_on_the_results": {"notes": ["The magnetic order is undecided, since the lowest states are too close to rank with confidence. DFT often gives a metal weak moments that the real one lacks, so this one's may not be real.", "The moments vanish in a run with spin–orbit coupling, so the magnetic order that is given may exist only without it."]}, "run_times": {"relaxation_and_ground_state": ["The learned potential PET-MAD, first guess at the structure, which DFT may not use (12 atoms): 11 s on 4 vCPUs (AMD EPYC).", "r²SCAN single point, 14 runs (12 atoms): from 12 s (50 k-points, spin-polarised) to 26 s (243 k-points, spin-polarised, light settings) on 4 vCPUs, summing to 4.5 min.", "r²SCAN single point, 6 runs (spin-polarised): from 17 s (12 atoms, 243 k-points, light settings) to 28 s (12 atoms, 486 k-points) on 16 vCPUs (AMD EPYC), summing to 2.0 min.", "r²SCAN relaxation, 4 runs (12 atoms): from 14 s (196 k-points, spin-polarised, 5 steps) to 21 s (196 k-points, spin-polarised, 4 steps) on 16 vCPUs (AMD EPYC), summing to 68 s.", "r²SCAN single point with band energies (12 atoms, 486 k-points, bands at 126 k-points, spin-polarised): 41 s on 16 vCPUs (AMD EPYC).", "r²SCAN single point with density of states (12 atoms, 128 k-points, 1,024-point k-mesh for the density of states, spin-polarised): 24 s on 16 vCPUs (AMD EPYC).", "r²SCAN+SOC single point with density of states, 2 runs (12 atoms, 128 k-points, 1,024-point k-mesh for the density of states): 51 to 61 s each on 16 vCPUs (AMD EPYC).", "r²SCAN+SOC single point with density of states (12 atoms, 128 k-points, 1,024-point k-mesh for the density of states): 17 min on 16 vCPUs (AMD EPYC).", "Together these used 6.4 vCPU-hours."]}}